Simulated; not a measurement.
{"formula": "Sc2Ni6P5", "space_group": "I4/mmm", "property": "optical response and colour of a metal", "method": {"name": "r²SCAN", "program": "dft", "known_error": "In our tests on 21 metals, its reflectance near 633 nm missed the measured one by 4 percentage points in the median, but by 19 to 28 in copper, TiN and AuAl₂, and in an earlier test by 38 in VN."}, "notes": ["The spectrum is that of independent particles, without local fields or spin–orbit coupling. The free electrons' damping isn't calculated, but taken as 0.1 eV. The transitions between bands are smeared by 0.1 eV, and their lifetimes, which would smooth peaks and dips, are left out.", "A reflectance is a flat surface's at normal incidence, and the colour is that of its mirror reflection in daylight. They and ε are means over polarisations. The film is free-standing and has that mean ε, and the sunlight is AM1.5G. The sphere is far smaller than the wavelength, and a value for a range is a mean over photon energy.", "The lowest plasmon is taken as the first energy at which ε₁ rises through zero with an ε₂ under 2, or under 5 if that zero is sharp. The strongest peak of energy loss can lie far higher. Over 8 eV ε₁ often grazes zero, so the plasmon can be many eV wide, and another zero could have counted. Its energy hasn't been tested against measurement."], "structure": {"cell": {"a": 3.738, "c": 23.509}, "sites": [["Sc", "4e", 0, 0, 0.1524], ["Ni", "4d", 0, 0.5, 0.25], ["Ni", "8g", 0, 0.5, 0.0551], ["P", "2a", 0, 0, 0], ["P", "4e", 0, 0, 0.3018], ["P", "4e", 0, 0, 0.3956]], "relaxed_in": "r²SCAN", "starting_structure": "a guess, made by putting other elements into another crystal's structure, and relaxing or resizing it with learned potentials"}, "values": {"unscreened_plasma_energy_of_free_electrons_eV": 4.04, "least_unscreened_plasma_energy_over_polarisations_eV": 3.57, "polarisation_of_plasmon_and_onset": "across c", "lowest_plasmon_eV": 20.5, "interband_onset_eV": null, "reflectance_percent": {"450 nm": 43, "550 nm": 45, "633 nm": 51, "650 nm": 52}, "permittivity_at_633_nm": {"ε1": -1.1, "ε2": 15}, "interband_ε2": {"0.5 eV": 64, "0.75 eV": 37, "1 eV": 22, "1.25 eV": 17, "1.5 eV": 20, "2 eV": 14, "3 eV": 13, "5 eV": 8.4}, "plasmonic_quality_−ε1/ε2_at_633_nm": 0.07, "colour_CIELAB": {"L*": 73, "a*": 2, "b*": 3, "C*": 4}, "sunlight_absorbed_by_an_opaque_piece_percent": 46, "daylight_through_a_10_nm_film_percent": 32, "width_of_hyperbolic_range_eV": 0.0, "absorption_of_a_small_sphere_in_water_um2_per_um3": {"400 to 700 nm": 17, "700 to 1350 nm": 7.0}, "mean_interband_ε2_from_800_to_2500_nm": 29}, "ground_state": {"method": "r²SCAN", "program": "dft", "energy_above_hull_meV_per_atom": 15, "magnetic_order": "none"}, "notes_on_the_results": {"notes": ["The free electrons' plasma energy is 4.04 eV (4.3 across c and 3.6 along c). The plasmon is given for light polarised across c, where the crystal conducts best. That polarisation's ε₁ first rises through zero at 1.41 eV, but with an ε₂ of 18 that is too damped to count as a plasmon. The lowest zero that is sharp, or has little loss, is the plasmon at 20.50 eV.", "Up to 8 eV, the mean ε₂ of the transitions between bands has a local peak of 9.0 at 6.3 eV. For light polarised across c, the ε₂ of the transitions between bands is already over 1 at 0.3 eV, the lowest energy that is looked at, so no onset is given. A clear window, in which it stays under 1 just above the plasmon, is looked for only where the plasmon lies under 5 eV.", "At 633 nm, by axis, ε is 0.73 + 15i across c and −4.7 + 16i along c. Depending on the polarisation, it reflects 48% across c and 57% along c, a contrast of 9 points.", "The absorption of a small sphere of it in water has no strong, clear peak between 0.5 and 5 eV, but rises to 46 μm² per μm³ by 5 eV. The sphere's plasmon needs ε₁ near −3.5 and a small ε₂.", "From 1.58 eV to 2.24 eV, ε₁ is negative for one polarisation and positive for another, and that is the widest of several such stretches. But to count as hyperbolic it has to be larger in size than ε₂ in both, and no such range is 0.05 eV wide. Within that stretch it comes nearest at 2.11 eV, where ε is 2.2 + 13i across c and −2.1 + 13i along c."]}, "run_times": {"this_property": ["r²SCAN single point with independent-particle optics (13 atoms, 400 k-points, 100-point k-mesh for the optics, 173 bands, k·p interpolation between the k-points): 1.9 min on 4 vCPUs (AMD EPYC)."]}}